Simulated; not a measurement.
{"formula": "Ca2Au3ZnGa4", "space_group": "P-4m2", "property": "relaxed structure and formation energy", "method": {"name": "r²SCAN", "program": "our DFT code", "known_error": "On alloys and other crystals with few anions or none in our tests, it missed measured formation enthalpies by 0.05 eV per atom and volumes by 1.5% on average. Its competing phases and elements may have used any of our builds. Put on one zero, their energies agreed within 0.13 meV per atom in nine of ten, but about one magnetic run in fifty ended in another state."}, "notes": ["A learned potential took the relaxation's first steps, and DFT finished it. No distortion of lower symmetry was looked for, except any that an order of spins or orbitals brings, so the crystal may be unstable against one.", "The values with spin–orbit coupling rest on a further run, with no atom moved. All the others leave it out. In our tests on six compounds, our DFT code and VASP differed by 0.01 eV per atom on average in the coupling's effect on the formation energy.", "The hull is built from a list of measured and predicted phases of these elements, in the same method. Most of those were relaxed by a learned potential and then loosely by DFT, which in a few left the potential's cell as it was.", "In our tests the cohesive energies of 22 transition metals missed by 0.4 eV per atom on average, and a compound carries its elements' errors in proportion.", "The states at the Fermi level are averaged over about 0.1 eV.", "A label such as Au1 counts that element's sites, in the structure's order.", "The formation energy is relative to fcc Ca, fcc Au, hcp Zn and α-Ga.", "Our list of phases has no other structure of this formula, so none was compared."], "values": {"formation_energy_eV_per_atom": -0.565, "energy_above_hull_meV_per_atom": 8, "cohesive_energy_eV_per_atom": 3.29, "band_gap_eV": 0.0, "states_at_fermi_level_per_eV_per_atom": 0.4, "unenhanced_sommerfeld_coefficient_mJ_per_K2_per_mol_of_atoms": 0.94, "density_g_per_cm3": 8.49, "volume_Å3_per_atom": 19.87, "magnetic_order": "none", "formation_energy_with_spin_orbit_eV_per_atom": -0.584, "band_gap_with_spin_orbit_eV": 0.0, "states_at_fermi_level_with_spin_orbit_per_eV_per_atom": 0.4, "dimensions_of_bonding": 3, "is_polar": false, "nearest_neighbours_Å": {"Au–Ga": 2.52, "Zn–Ga": 2.58, "Ca–Ga": 3.26}, "neighbours": {"Ca": "8 Ga (4 at 3.26 and 4 at 3.50 Å), 6 Au (4 at 3.27 and 2 at 3.44 Å) and 2 Zn at 3.44 Å", "Au1": "4 Ga at 2.58 Å, 4 Zn at 3.01 Å and 4 Ca at 3.44 Å [distorted cuboctahedron]", "Au2": "5 Ga (1 at 2.52 and 4 at 2.61 Å) and 4 Ca at 3.27 Å", "Zn": "4 Ga at 2.58 Å, 4 Au at 3.01 Å and 4 Ca at 3.44 Å [distorted cuboctahedron]", "Ga1 and Ga2": "4 Au at 2.61 Å, 4 Ga at 3.01 Å and 4 Ca at 3.50 Å [distorted cuboctahedron]", "Ga3": "3 Au (1 at 2.52 and 2 at 2.58 Å), 2 Zn at 2.58 Å and 4 Ca at 3.26 Å"}, "lowest_mixture_of_other_formulas": [{"formula": "Ca2Au3Ga5", "space_group": "Ibam", "share_of_atoms": 0.625, "formation_energy_eV_per_atom": -0.584, "structure_is_from": "Alexandria"}, {"formula": "CaAu2Zn4", "space_group": "P4_2/mnm", "share_of_atoms": 0.175, "formation_energy_eV_per_atom": -0.439, "structure_is_from": "Alexandria"}, {"formula": "Ca3Au4Ga4", "space_group": "Immm", "share_of_atoms": 0.138, "formation_energy_eV_per_atom": -0.697, "structure_is_from": "Alexandria"}, {"formula": "CaAuGa3", "space_group": "Cmcm", "share_of_atoms": 0.062, "formation_energy_eV_per_atom": -0.56, "structure_is_by_analogy": true}], "energy_above_that_mixture_meV_per_atom": 8}, "structure": {"cell": {"a": 4.256, "c": 10.966}, "sites": [["Ca", "2g", 0, 0.5, 0.2463], ["Au", "1a", 0, 0, 0], ["Au", "2g", 0, 0.5, 0.6375], ["Zn", "1b", 0.5, 0.5, 0], ["Ga", "1c", 0.5, 0.5, 0.5], ["Ga", "1d", 0, 0, 0.5], ["Ga", "2g", 0, 0.5, 0.8671]], "relaxed_in": "r²SCAN", "before_relaxation": {"source": "a calculated one from the Alexandria database", "space_group": "P-4m2", "cell": {"a": 4.259, "c": 11.31}, "sites": [["Ca", "2g", 0, 0.5, 0.245], ["Au", "1a", 0, 0, 0], ["Au", "2g", 0, 0.5, 0.6419], ["Zn", "1b", 0.5, 0.5, 0], ["Ga", "1c", 0.5, 0.5, 0.5], ["Ga", "1d", 0, 0, 0.5], ["Ga", "2g", 0, 0.5, 0.8661]]}}, "notes_on_the_results": {"notes": ["No lower state came from starting with parallel spins."]}, "run_times": {"relaxation_and_ground_state": ["The learned potential PET-MAD, first guess at the structure, which DFT may not use (10 atoms): 13 s on 4 vCPUs (AMD EPYC).", "Our DFT code, r²SCAN single point, 5 runs (10 atoms): from 12 s (192 k-points, light settings) to 27 s (192 k-points, spin-polarised, light settings) on 4 vCPUs (AMD EPYC), summing to 1.8 min.", "Our DFT code, r²SCAN relaxation (10 atoms, 196 k-points, 5 steps): 10 s on 16 vCPUs (AMD EPYC).", "Our DFT code, r²SCAN single point with band energies (10 atoms, 256 k-points, bands at 121 k-points): 17 s on 16 vCPUs (AMD EPYC).", "Our DFT code, r²SCAN single point with density of states (10 atoms, 147 k-points, 1,176-point k-mesh for the density of states): 15 s on 16 vCPUs (AMD EPYC).", "Our DFT code, r²SCAN+SOC single point with density of states (10 atoms, 147 k-points, 1,176-point k-mesh for the density of states): 42 s on 16 vCPUs (AMD EPYC).", "Together these used 30 vCPU-minutes."]}}